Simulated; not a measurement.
{"series": "Responses to fields and strains: AlN with 4 X on cation sites, in a cell of 48 formula units, with the dopants in quasi-random arrangement 4, stress-free", "what_changes": "the element X", "about": "These values are gathered from the members' own records, and the series may have further members that aren't given here. A pair of members is compared in the methods that have both. The methods disagree on it if two put it in opposite orders, each by more than any stated margin, and it's otherwise too close to tell if one is within that margin. Signs are counted likewise. A percentage is null where the mean size is within the margin. Agreement between methods doesn't show that they're right.", "quantities": [{"quantity": "the wurtzite phase's static permittivity along c", "methods_and_checks": ["DFT, for one domain at 0 K, from structures that the learned potential PET-MAD proposed. Each functional has its own relaxations. Against measurements, the static permittivity of stress-free cells in r²SCAN+rVV10 had errors of −35 to +15% (9 values) in AlN and its alloys."], "members": [{"member": "B", "r²SCAN+rVV10": 9.57, "r²SCAN": 9.61, "PBEsol": 10.14, "LDA": 9.85, "HSE06": 9.48}, {"member": "Y", "r²SCAN+rVV10": 10.15, "r²SCAN": 10.18, "PBEsol": 10.85, "LDA": 10.58, "HSE06": 10.13}, {"member": "La", "r²SCAN+rVV10": 11.22, "r²SCAN": 11.24, "PBEsol": 12.01, "LDA": 11.76, "HSE06": 11.06}, {"member": "In", "r²SCAN+rVV10": 9.45, "r²SCAN": 9.48, "PBEsol": 10.11, "LDA": 9.82, "HSE06": 9.41}], "agreement": {"margin": 0.05, "all methods": {"on_each_member's_sign": {"agree": 4, "disagree": 0}, "on_each_pair's_order": {"agree": 5, "disagree": 0, "too_close_to_tell": 1}}, "r²SCAN against r²SCAN+rVV10": {"on_each_member's_sign": {"agree": 4, "disagree": 0}, "on_each_pair's_order": {"agree": 6, "disagree": 0}, "mean_difference": 0.03, "mean_absolute_difference_as_percent_of_the_mean_size": 0.3, "mean_absolute_difference_in_changes_between_members_as_percent_of_their_mean_size": 1.0}, "PBEsol against r²SCAN+rVV10": {"on_each_member's_sign": {"agree": 4, "disagree": 0}, "on_each_pair's_order": {"agree": 5, "disagree": 0, "too_close_to_tell": 1}, "mean_difference": 0.68, "mean_absolute_difference_as_percent_of_the_mean_size": 6.7, "mean_absolute_difference_in_changes_between_members_as_percent_of_their_mean_size": 11.9}, "LDA against r²SCAN+rVV10": {"on_each_member's_sign": {"agree": 4, "disagree": 0}, "on_each_pair's_order": {"agree": 5, "disagree": 0, "too_close_to_tell": 1}, "mean_difference": 0.405, "mean_absolute_difference_as_percent_of_the_mean_size": 4.0, "mean_absolute_difference_in_changes_between_members_as_percent_of_their_mean_size": 14.3}, "HSE06 against r²SCAN+rVV10": {"on_each_member's_sign": {"agree": 4, "disagree": 0}, "on_each_pair's_order": {"agree": 6, "disagree": 0}, "mean_difference": -0.0775, "mean_absolute_difference_as_percent_of_the_mean_size": 0.8, "mean_absolute_difference_in_changes_between_members_as_percent_of_their_mean_size": 8.0}}}, {"quantity": "the wurtzite phase's e33, in C/m²", "methods_and_checks": ["DFT, for one domain at 0 K, from structures that the learned potential PET-MAD proposed. Each functional has its own relaxations. Against measurements, the constants e of stress-free cells in r²SCAN+rVV10 had errors of −13 to +24% (14 values) in AlN and its alloys."], "members": [{"member": "B", "r²SCAN+rVV10": 1.4, "r²SCAN": 1.34, "PBEsol": 1.51, "LDA": 1.58, "HSE06": 1.45}, {"member": "Y", "r²SCAN+rVV10": 1.68, "r²SCAN": 1.63, "PBEsol": 1.77, "LDA": 1.83, "HSE06": 1.71}, {"member": "La", "r²SCAN+rVV10": 1.53, "r²SCAN": 1.47, "PBEsol": 1.63, "LDA": 1.7, "HSE06": 1.54}, {"member": "In", "r²SCAN+rVV10": 1.44, "r²SCAN": 1.39, "PBEsol": 1.49, "LDA": 1.55, "HSE06": 1.45}], "agreement": {"margin": 0.015, "all methods": {"on_each_member's_sign": {"agree": 4, "disagree": 0}, "on_each_pair's_order": {"agree": 5, "disagree": 1}}, "r²SCAN against r²SCAN+rVV10": {"on_each_member's_sign": {"agree": 4, "disagree": 0}, "on_each_pair's_order": {"agree": 6, "disagree": 0}, "mean_difference": -0.055, "mean_absolute_difference_as_percent_of_the_mean_size": 3.6, "mean_absolute_difference_in_changes_between_members_as_percent_of_their_mean_size": 4.3}, "PBEsol against r²SCAN+rVV10": {"on_each_member's_sign": {"agree": 4, "disagree": 0}, "on_each_pair's_order": {"agree": 5, "disagree": 1}, "mean_difference": 0.0875, "mean_absolute_difference_as_percent_of_the_mean_size": 5.8, "mean_absolute_difference_in_changes_between_members_as_percent_of_their_mean_size": 20.4}, "LDA against r²SCAN+rVV10": {"on_each_member's_sign": {"agree": 4, "disagree": 0}, "on_each_pair's_order": {"agree": 5, "disagree": 1}, "mean_difference": 0.153, "mean_absolute_difference_as_percent_of_the_mean_size": 10.1, "mean_absolute_difference_in_changes_between_members_as_percent_of_their_mean_size": 24.7}, "HSE06 against r²SCAN+rVV10": {"on_each_member's_sign": {"agree": 4, "disagree": 0}, "on_each_pair's_order": {"agree": 5, "disagree": 0, "too_close_to_tell": 1}, "mean_difference": 0.025, "mean_absolute_difference_as_percent_of_the_mean_size": 1.7, "mean_absolute_difference_in_changes_between_members_as_percent_of_their_mean_size": 15.1}}}, {"quantity": "the wurtzite phase's d33 with its plane clamped, in pm/V", "methods_and_checks": ["DFT, for one domain at 0 K, from structures that the learned potential PET-MAD proposed. Each functional has its own relaxations. Against measurements, the constants d of stress-free cells in r²SCAN+rVV10 had errors of −22 to +28% (9 values) in AlN and its alloys."], "members": [{"member": "B", "r²SCAN+rVV10": 3.51, "r²SCAN": 3.39, "PBEsol": 4.11, "LDA": 4.09, "HSE06": 3.66}, {"member": "Y", "r²SCAN+rVV10": 5.1, "r²SCAN": 4.96, "PBEsol": 5.85, "LDA": 5.8, "HSE06": 5.25}, {"member": "La", "r²SCAN+rVV10": 4.56, "r²SCAN": 4.41, "PBEsol": 5.29, "LDA": 5.27, "HSE06": 4.62}, {"member": "In", "r²SCAN+rVV10": 3.86, "r²SCAN": 3.75, "PBEsol": 4.31, "LDA": 4.27, "HSE06": 3.91}], "agreement": {"margin": 0.05, "all methods": {"on_each_member's_sign": {"agree": 4, "disagree": 0}, "on_each_pair's_order": {"agree": 6, "disagree": 0}}, "r²SCAN against r²SCAN+rVV10": {"on_each_member's_sign": {"agree": 4, "disagree": 0}, "on_each_pair's_order": {"agree": 6, "disagree": 0}, "mean_difference": -0.13, "mean_absolute_difference_as_percent_of_the_mean_size": 3.1, "mean_absolute_difference_in_changes_between_members_as_percent_of_their_mean_size": 2.6}, "PBEsol against r²SCAN+rVV10": {"on_each_member's_sign": {"agree": 4, "disagree": 0}, "on_each_pair's_order": {"agree": 6, "disagree": 0}, "mean_difference": 0.633, "mean_absolute_difference_as_percent_of_the_mean_size": 14.9, "mean_absolute_difference_in_changes_between_members_as_percent_of_their_mean_size": 18.8}, "LDA against r²SCAN+rVV10": {"on_each_member's_sign": {"agree": 4, "disagree": 0}, "on_each_pair's_order": {"agree": 6, "disagree": 0}, "mean_difference": 0.6, "mean_absolute_difference_as_percent_of_the_mean_size": 14.1, "mean_absolute_difference_in_changes_between_members_as_percent_of_their_mean_size": 18.6}, "HSE06 against r²SCAN+rVV10": {"on_each_member's_sign": {"agree": 4, "disagree": 0}, "on_each_pair's_order": {"agree": 6, "disagree": 0}, "mean_difference": 0.103, "mean_absolute_difference_as_percent_of_the_mean_size": 2.4, "mean_absolute_difference_in_changes_between_members_as_percent_of_their_mean_size": 7.1}}}, {"quantity": "the wurtzite phase's thickness coupling kt², in %", "methods_and_checks": ["DFT, for one domain at 0 K, from structures that the learned potential PET-MAD proposed. Each functional has its own relaxations. Against measurements, the coupling of stress-free cells in r²SCAN+rVV10 had errors of −4 to +94% (7 values) in AlN and its alloys."], "members": [{"member": "B", "r²SCAN+rVV10": 5.5, "r²SCAN": 5.1, "PBEsol": 6.5, "LDA": 6.9, "HSE06": 5.9}, {"member": "Y", "r²SCAN+rVV10": 8.7, "r²SCAN": 8.2, "PBEsol": 9.7, "LDA": 10.2, "HSE06": 9.1}, {"member": "La", "r²SCAN+rVV10": 6.5, "r²SCAN": 6.1, "PBEsol": 7.5, "LDA": 7.9, "HSE06": 6.8}, {"member": "In", "r²SCAN+rVV10": 6.2, "r²SCAN": 5.9, "PBEsol": 6.7, "LDA": 7.1, "HSE06": 6.4}], "agreement": {"margin": 0.15, "all methods": {"on_each_member's_sign": {"agree": 4, "disagree": 0}, "on_each_pair's_order": {"agree": 6, "disagree": 0}}, "r²SCAN against r²SCAN+rVV10": {"on_each_member's_sign": {"agree": 4, "disagree": 0}, "on_each_pair's_order": {"agree": 6, "disagree": 0}, "mean_difference": -0.4, "mean_absolute_difference_as_percent_of_the_mean_size": 5.9, "mean_absolute_difference_in_changes_between_members_as_percent_of_their_mean_size": 6.1}, "PBEsol against r²SCAN+rVV10": {"on_each_member's_sign": {"agree": 4, "disagree": 0}, "on_each_pair's_order": {"agree": 6, "disagree": 0}, "mean_difference": 0.875, "mean_absolute_difference_as_percent_of_the_mean_size": 13.0, "mean_absolute_difference_in_changes_between_members_as_percent_of_their_mean_size": 15.2}, "LDA against r²SCAN+rVV10": {"on_each_member's_sign": {"agree": 4, "disagree": 0}, "on_each_pair's_order": {"agree": 6, "disagree": 0}, "mean_difference": 1.3, "mean_absolute_difference_as_percent_of_the_mean_size": 19.3, "mean_absolute_difference_in_changes_between_members_as_percent_of_their_mean_size": 18.2}, "HSE06 against r²SCAN+rVV10": {"on_each_member's_sign": {"agree": 4, "disagree": 0}, "on_each_pair's_order": {"agree": 6, "disagree": 0}, "mean_difference": 0.325, "mean_absolute_difference_as_percent_of_the_mean_size": 4.8, "mean_absolute_difference_in_changes_between_members_as_percent_of_their_mean_size": 7.1}}}, {"quantity": "the wurtzite phase's C33, in GPa", "methods_and_checks": ["DFT, for one domain at 0 K, from structures that the learned potential PET-MAD proposed. Each functional has its own relaxations. Against measurements, the stiffness of stress-free cells in r²SCAN+rVV10 had errors of −16 to +14% (19 values) in AlN and its alloys."], "members": [{"member": "B", "r²SCAN+rVV10": 397.0, "r²SCAN": 396.0, "PBEsol": 369.0, "LDA": 386.0, "HSE06": 396.0}, {"member": "Y", "r²SCAN+rVV10": 329.0, "r²SCAN": 329.0, "PBEsol": 302.0, "LDA": 316.0, "HSE06": 326.0}, {"member": "La", "r²SCAN+rVV10": 335.0, "r²SCAN": 334.0, "PBEsol": 308.0, "LDA": 323.0, "HSE06": 333.0}, {"member": "In", "r²SCAN+rVV10": 372.0, "r²SCAN": 371.0, "PBEsol": 345.0, "LDA": 362.0, "HSE06": 370.0}], "agreement": {"margin": 1.5, "all methods": {"on_each_member's_sign": {"agree": 4, "disagree": 0}, "on_each_pair's_order": {"agree": 6, "disagree": 0}}, "r²SCAN against r²SCAN+rVV10": {"on_each_member's_sign": {"agree": 4, "disagree": 0}, "on_each_pair's_order": {"agree": 6, "disagree": 0}, "mean_difference": -0.75, "mean_absolute_difference_as_percent_of_the_mean_size": 0.2, "mean_absolute_difference_in_changes_between_members_as_percent_of_their_mean_size": 1.2}, "PBEsol against r²SCAN+rVV10": {"on_each_member's_sign": {"agree": 4, "disagree": 0}, "on_each_pair's_order": {"agree": 6, "disagree": 0}, "mean_difference": -27.2, "mean_absolute_difference_as_percent_of_the_mean_size": 7.6, "mean_absolute_difference_in_changes_between_members_as_percent_of_their_mean_size": 1.2}, "LDA against r²SCAN+rVV10": {"on_each_member's_sign": {"agree": 4, "disagree": 0}, "on_each_pair's_order": {"agree": 6, "disagree": 0}, "mean_difference": -11.5, "mean_absolute_difference_as_percent_of_the_mean_size": 3.2, "mean_absolute_difference_in_changes_between_members_as_percent_of_their_mean_size": 4.1}, "HSE06 against r²SCAN+rVV10": {"on_each_member's_sign": {"agree": 4, "disagree": 0}, "on_each_pair's_order": {"agree": 6, "disagree": 0}, "mean_difference": -2.0, "mean_absolute_difference_as_percent_of_the_mean_size": 0.6, "mean_absolute_difference_in_changes_between_members_as_percent_of_their_mean_size": 2.5}}}]}